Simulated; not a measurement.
{"formula": "Ca3Mg2Cu", "space_group": "Cmcm", "property": "orbital make-up of the electronic states", "method": {"name": "r²SCAN, with Löwdin's projections of the states", "program": "our DFT code", "known_error": "In our tests on 61 crystals, our DFT code and VASP agreed within 0.05 eV on a centre and 1 point on a share nine times in ten, but another choice of orbitals often changes a share by 10 to 60% of itself, and typically moves a centre by 0.1 eV, or by 0.3 for an early metal's d and 0.7 for a metal's p."}, "notes": ["Our DFT code projects the states on free atoms' orbitals, made orthogonal by Löwdin's method, and our own script averages over energy, so counts and shares are approximate."], "caution": "Some of these results are doubtful; see the notes after them.", "values": {"filled_shells": null, "shares_at_the_fermi_level_percent": null}, "structure": {"cell": {"a": 9.427, "b": 11.339, "c": 6.445}, "sites": [["Ca", "4c", 0, 0.0827, 0.25], ["Ca", "8g", 0.1814, 0.7706, 0.25], ["Mg", "8e", 0.3429, 0, 0], ["Cu", "4c", 0, 0.3473, 0.25]], "relaxed_in": "r²SCAN", "starting_structure": "a calculated one from the Alexandria database"}, "ground_state": {"method": "r²SCAN", "program": "our DFT code", "energy_above_hull_meV_per_atom": 119, "magnetic_order": "ferromagnetic", "kind_of_order_is_decided_in_this_method": false}, "notes_on_the_results": {"notes": ["A run for this analysis departs from the ground state's: a moment differs by 0.21 μB. So one of the two isn't converged, or they are in different states. For that reason its figures, which follow, don't count as the crystal's values. Filled states per atom, of the shells that this analysis covers, with their centre, and in brackets their mean energies around the 10% and the 90% mark: Cu 3d, 9.9 electrons at −2.88 eV (−3.09 to −2.63). Energies are from the Fermi level, and states are counted down to −12 eV. A shell may have gaps between its marks, and a little weight in a distant band can pull either one far out.", "A run for this analysis departs from the ground state's: a moment differs by 0.21 μB. So one of the two isn't converged, or they are in different states. For that reason its figures, which follow, don't count as the crystal's values. States at the Fermi level, per eV and per atom of each element: Ca 3d 0.694 and Cu 3d 0.051. So the states there are 52% Ca 3d, 1% Cu 3d and 47% in other orbitals. The d shell of Ca is wide enough to take in part of its neighbours' states, so its share can be too high. All the states, of both spins, per eV and atom: 0.668 at the Fermi level. Below it they average 0.666 over 0.3 eV and 0.536 over 1.5 eV, and above it 0.749 and 0.806. Within 1.5 eV of the Fermi level, and averaged over about 0.1 eV, that density is highest (0.94) at +0.40 eV. It is lowest (0.40) at −1.25 eV.", "The remaining notes are on the crystal's structure and ground state.", "The magnetic order is undecided, since a rougher run with opposed spins, which are slight within the atomic spheres, ended near or below parallel spins and wasn't followed up. DFT often gives a metal weak moments that the real one lacks, so this one's may not be real."]}, "run_times": {"this_property": ["Our DFT code, r²SCAN single point with density of states, 4 runs (12 atoms, 810-point k-mesh for the density of states, spin-polarised): from 70 s to 2.8 min (both of those: 150 k-points) on 16 vCPUs, summing to 7.7 min.", "Of these, the runs added for the analysis of the shells (methods run: r²SCAN) used 79 vCPU-minutes.", "Of these, the runs added for the analysis of the Fermi level (methods run: r²SCAN) used 43 vCPU-minutes.", "A calculation may also rest on runs that weren't added for it."]}}